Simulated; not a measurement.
{"step": "H2O* → OH* + H*", "covered_by": "C2H5*, 8 in the cell, or 5.9 a nm²", "face": "Ru(10-15)", "about": "Part of a network of reactions for the thermal atomic layer deposition of Ru on itself. The slab was cut from the crystal at rev-vdW-DF2's lattice (a = 2.711, c = 4.276 Å), and is 7.2 Å thick, with its lowest 50% of atoms held. It has narrow (0001) terraces, between steps of both close-packed sorts. In rev-vdW-DF2's tests of this slab with Cl, CO and an adatom, a finer k-mesh than the energies' moved an energy of adsorption by up to 0.01 eV (0.6%), a wider cell (where the site was the same) by 0.01 eV (0.6%), and more held layers by 0.13 eV (7.0%), where the percentages are of those energies' mean size.", "method": "Plane-wave PAW DFT in our DFT code. rev-vdW-DF2 made the structures and vibrations, from starts that learned potentials proposed, and r²SCAN+rVV10, optB88-vdW and RPBE are single points on those structures. optB88-vdW is close kin to rev-vdW-DF2, so their agreement shows little. RPBE has no dispersion, so it binds large fragments too weakly, to the slab and to each other. A star marks what is adsorbed. Energies are electronic, with no zero-point energy unless they say so. PET-MAD ran with D3 dispersion. The slab is Ru80, with its lowest 40 atoms held, in a cell of 1.35 nm² by 25 Å, with a dipole correction. Its k-mesh is 2×2 shifted for structures and 3×3 for energies, which are extrapolated from a Gaussian smearing of 0.2 eV. Each energy had a search for lower electronic states. rev-vdW-DF2's also tested for a magnet, and the other methods have spin only where it found one. In a bond or a structure the slab's atoms are marked (s) and the layer's (l), and z is from the slab's highest atom under the layer alone. Atoms count as bonded within 1.22 times the sum of their covalent radii plus 0.1 Å, and hollows of different stacking aren't told apart. Wavenumbers are with the slab held still, so by the reduced mass the stretch of a bond to one of its atoms is too low, by up to about half where that atom is much the lighter. The layer is held still too, so the stretch of a heavy atom's bond to one of its light atoms can be several times too low. The layer's copies are spectators, and whatever the equation names is added to them. Every structure has that same count, which stay whole on the slab but are arranged anew, and its energy is taken against the layer alone, as its own search arranged it, which needn't be the lowest way. What is added can squeeze the spectators into the rest of a small cell, which can cost more than on a wide face at this coverage. Only a metal atom that is added, bare or in a complex, may bond to spectators, and not if one of its ligands is their like. Any other bond to one counts as another species, and so as another step. Whether such a layer would form, or last at a process's temperature, isn't tested here. Each reactant and product is at its lowest found, in a cell of its own with the whole layer.", "the_layer_alone_in_rev-vdW-DF2": {"copies_by_their_bonds": {"C to 2 Ru; H to 1 Ru": 3, "C to 1 Ru": 2, "C to 3 Ru; H to 1 Ru (×2)": 1, "C to 2 Ru": 1, "C to 3 Ru": 1}}, "search": "The learned potential PET-MAD began 18 scans and 40 guesses with the bonds half made, tried tops in 64 further arrangements of the spectators, and refined the lowest. DFT tried 3 of its lowest paths, and a lower one may exist. Moves between sites, of the spectators too, are taken to be faster than the step.", "known_errors": ["Against 15 barriers of small molecules on Ru, Rh, Ir and NiAl, derived from measurements (three are those of functionals that match molecular beams, one of them RPBE), the mean absolute error was 0.41 eV (46% of the mean size) in rev-vdW-DF2, 0.50 (55%) in r²SCAN+rVV10, 0.35 (39%) in optB88-vdW and 0.16 (18%) in RPBE. On average rev-vdW-DF2 put the 7 from the gas 0.56 eV (77%) too low, the 5 splittings on the surface 0.29 eV (31%) too low and the 3 recombinations 0.28 eV (22%) too high. In rev-vdW-DF2, 29 differences between them of over 0.2 eV (0.87 on average) were 58% off, and 86% had the right sign. So rev-vdW-DF2 missed our pass mark (0.2 eV and 25%, with differences under 50% off and 85% right in sign). RPBE met it. Trends between faces are barely tested. No measured case had a halogen, a precursor or a large ligand, or was on Mo or a silicide.", "That check is of clean faces. Among spectators only two values were checked, water's binding among O on Ru and CO's barrier to burning among O on Rh (with 0.44 of a layer, against the measured 0.5), and the mean absolute error was 0.18 eV (20% of the mean size) in rev-vdW-DF2, 0.33 (37%) in r²SCAN+rVV10, 0.18 (21%) in optB88-vdW and 0.27 (30%) in RPBE. These are too few for a pass.", "A lower arrangement may exist. A fragment that is no step's reactant has seldom had such a start.", "Of 161 random states and tops on covered faces, a search twice as long from another seed found one lower by over 0.1 eV for 29 (18%), by 1.12 eV at most, and only a higher one for 25. It found one for 1 of the 2 that had none.", "In 14 random cases with no spin in the narrower cells, VASP's r²SCAN+rVV10 gave the saddles' heights over their two ends within 0.008 eV of this program's on average (1.0% of their mean size), and 0.04 eV at worst."], "outcome": "The top is a saddle that was converged on DFT's forces, with a negative curvature along its mode. DFT relaxations from its two sides gave the structures before and after it. Those could stop at 0.05 eV/Å, so either may be a shelf and no true minimum.", "top_above_the_reactants_eV": {"covered": {"rev-vdW-DF2": 0.62, "r²SCAN+rVV10": 0.56, "optB88-vdW": 0.72, "RPBE": 1.04, "range": "0.48 eV, 65% of their mean size (0.16 eV without RPBE)"}, "clean": {"rev-vdW-DF2": 0.5, "r²SCAN+rVV10": 0.54, "optB88-vdW": 0.55, "RPBE": 0.69}}, "top_above_the_free_molecule_eV": {"covered": {"rev-vdW-DF2": 0.28, "r²SCAN+rVV10": 0.14, "optB88-vdW": 0.35, "RPBE": 1.22, "range": "1.08 eV, 217% of their mean size (0.21 eV without RPBE)", "signs": "agree"}, "clean": {"rev-vdW-DF2": -0.34, "r²SCAN+rVV10": -0.46, "optB88-vdW": -0.28, "RPBE": 0.29}}, "top_above_the_products_eV": {"covered": {"rev-vdW-DF2": 1.26, "r²SCAN+rVV10": 1.34, "optB88-vdW": 1.38, "RPBE": 1.43, "range": "0.17 eV, 13% of their mean size (0.12 eV without RPBE)"}, "clean": {"rev-vdW-DF2": 1.33, "r²SCAN+rVV10": 1.45, "optB88-vdW": 1.39, "RPBE": 1.46}}, "reaction_energy_eV": {"covered": {"rev-vdW-DF2": -0.64, "r²SCAN+rVV10": -0.78, "optB88-vdW": -0.66, "RPBE": -0.4, "range": "0.38 eV, 61% of their mean size (0.14 eV without RPBE)", "signs": "agree"}, "clean": {"rev-vdW-DF2": -0.83, "r²SCAN+rVV10": -0.91, "optB88-vdW": -0.84, "RPBE": -0.77}}, "rise_of_the_top_from_the_clean_face_eV": {"rev-vdW-DF2": 0.62, "r²SCAN+rVV10": 0.59, "optB88-vdW": 0.63, "RPBE": 0.93, "range": "0.34 eV, 49% of their mean size (0.04 eV without RPBE)", "signs": "agree"}, "rates": {"about": "By transition-state theory, at kT/h over the highest in free energy of the top and the two sides, with no tunnelling, diffusion or count of equivalent paths. Where two fragments meet, a constant is per site, and is to be multiplied by both coverages. The adsorbate's atoms vibrate harmonically on a rigid slab, with imaginary modes and those under 50 cm⁻¹ raised to that, which understates the entropy of what is loosely bound. They leave out the layer's own vibrations and the entropy of its arrangements.", "°C": [200, 300, 400], "forward": {"rev-vdW-DF2_zero_point_change_to_the_top_eV": -0.18, "rev-vdW-DF2_prefactor_over_the_top_at_300_°C_per_s": "5.6e+11", "log10_rate_constant_per_s": {"rev-vdW-DF2": [7.0, 7.9, 8.4], "r²SCAN+rVV10": [7.7, 8.4, 8.9], "optB88-vdW": [6.0, 7.0, 7.7], "RPBE": [2.6, 4.2, 5.3], "range": [5.1, 4.2, 3.6], "range_without_RPBE": [1.7, 1.4, 1.2]}}, "backward": {"rev-vdW-DF2_zero_point_change_to_the_top_eV": -0.12, "rev-vdW-DF2_prefactor_over_the_top_at_300_°C_per_s": "2.7e+13", "log10_rate_constant_per_s": {"rev-vdW-DF2": [1.2, 3.4, 5.0], "r²SCAN+rVV10": [0.4, 2.7, 4.4], "optB88-vdW": [0.0, 2.4, 4.1], "RPBE": [-0.6, 1.9, 3.7], "range": [1.8, 1.5, 1.3], "range_without_RPBE": [1.2, 1.0, 0.9]}}, "from_the_gas": {"about": "Of an ideal gas that is trapped at every collision, and then either leaves or takes this step, on 15 sites a nm². It assumes a free way to where the path begins, which may be a ready hole in the layer, so the real chance may be orders of magnitude lower.", "collisions_per_site_and_s_at_10_Pa": [19000.0, 17000.0, 16000.0], "log10_chance_per_collision_if_the_way_in_is_free": {"rev-vdW-DF2": [-4.6, -4.2, -3.9], "r²SCAN+rVV10": [-3.0, -3.0, -2.9], "optB88-vdW": [-5.3, -4.8, -4.5], "RPBE": [-14.5, -12.4, -10.9], "range": [11.5, 9.4, 8.0], "range_without_RPBE": [2.3, 1.8, 1.6]}}}, "in_rev-vdW-DF2": {"apart": {"H2O*": "it lies clear of the slab", "H*": "H to 2 Ru", "OH*": "O to 2 Ru"}, "along_the_path": {"before": {"eV_against_the_top_on_the_structures_mesh": -0.49, "parting_O1–H3_Å": 0.99, "bonded": "O to 1 Ru"}, "top": {"eV_against_the_top_on_the_structures_mesh": 0.0, "parting_O1–H3_Å": 1.33, "bonded": "O to 2 Ru; H to 1 Ru"}, "after": {"eV_against_the_top_on_the_structures_mesh": -1.05, "parting_O1–H3_Å": 3.1, "bonded": "O to 2 Ru; H to 3 Ru"}}, "at_the_top": {"bonds_to_the_slab_Å": {"O1–Ru(s)": [2.19, 2.34], "H3–Ru(s)": [1.94]}, "own_bonds_Å": {"O1–H2": 0.98}, "bader_charge_e": -0.3, "bader_charges_e": {"O1": -1.02, "H2": 0.53, "H3": 0.19}, "work_function_eV": {"the_layer_alone": 3.86, "with_it": 3.84}, "wavenumbers_cm-1": "1199i 127 237 361 435 579 781 965 3458", "to_the_nearest_spectators_Å": ["H2–H(l) 2.06", "O1–H(l) 2.39", "O1–C(l) 2.83"], "structure_Å": "O1 0.00 0.00 0.64; H2 -0.45 0.86 0.81; H3 -0.87 -0.82 0.06; Ru(s) -0.35 0.12 -1.67; Ru(s) 1.97 0.39 -0.22; Ru(s) -2.42 -1.50 -0.89; H(l) -2.43 1.41 0.89; H(l) 0.43 -1.46 2.48; C(l) 2.50 0.52 1.85"}}, "notes": ["H2O* is bound differently on the clean face (O to 1 Ru), so the two faces' values are of unlike states.", "In RPBE the reactant lies above the free molecule at this structure, so barriers and rates from that state mean little there."], "doubts": ["The barrier to getting through the layer from the gas has no estimate here, and may be what limits this step."], "run_times": ["a search for a fragment's layers with the learned potential PET-MAD (178 atoms): 8,970 s on 16 vCPUs (AMD EPYC).", "anneals by molecular dynamics, and relaxations with a learned potential, and not DFT (136 atoms): 132 s on one shared H100.", "relaxations with a learned potential, and not DFT (136 atoms): 3 s on one shared H100.", "rev-vdW-DF2 relaxation of a slab in our DFT code, 5 runs (136 atoms): 249 to 361 s each on 16 vCPUs (AMD EPYC).", "rev-vdW-DF2 single point on a slab in our DFT code, with a search for lower electronic states, 3 runs (136 to 139 atoms): 41 to 603 s each on 16 vCPUs (AMD EPYC, Intel Xeon).", "a search for a fragment's poses with the learned potential PET-MAD (83 atoms): 184 s on 16 vCPUs (AMD EPYC).", "a search for a step's saddles with the learned potential PET-MAD, 2 runs (83 to 139 atoms): 1,003 to 2,586 s each on 16 vCPUs (AMD EPYC, Intel Xeon).", "a search for a fragment's poses among spectators with the learned potential PET-MAD (139 atoms): 647 s on 16 vCPUs (AMD EPYC).", "rev-vdW-DF2 search for a saddle and its ends in our DFT code, with the learned potential PET-MAD choosing the steps (139 atoms): 4,995 s on 16 vCPUs (Intel Xeon).", "r²SCAN+rVV10 single point on a slab in our DFT code, with a search for lower electronic states, 2 runs (136 to 139 atoms): 219 to 234 s each on 16 vCPUs (AMD EPYC).", "optB88-vdW single point on a slab in our DFT code, with a search for lower electronic states, 2 runs (136 to 139 atoms): 66 to 99 s each on 16 vCPUs (AMD EPYC).", "RPBE single point on a slab in our DFT code, with a search for lower electronic states, 2 runs (136 to 139 atoms): 87 to 96 s each on 16 vCPUs (AMD EPYC, Intel Xeon).", "rev-vdW-DF2 force constants of an adsorbate by finite differences in our DFT code (139 atoms): 1,477 s on 16 vCPUs (Intel Xeon)."]}